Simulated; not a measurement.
{"formula": "Tb2HfS5", "space_group": "Pnma", "property": "elastic stiffness", "method": {"name": "r²SCAN, from the stresses under strains of about 1% with the atoms relaxed, at 0 K", "program": "our DFT code", "known_error": "In our tests of r²SCAN on semiconductors and insulators without moments, the bulk modulus was typically 6% from the measured one (167 crystals), and the shear modulus 4%, mostly too high (57)."}, "notes": ["The constants are the independent ones, in Voigt's notation, with x along a and y in the plane of a and b.", "The first three moduli are a polycrystal's, as Hill's means of Reuss's and Voigt's bounds, and they give the sound speeds and the Debye temperature. The hydrostatic bulk modulus is a single crystal's, in the limit of zero pressure. The minimum conductivity is Cahill's estimate of what vibrations alone would carry in the same solid fully disordered, at high temperature, and isn't the crystal's.", "An elastically stable crystal can still have unstable vibrations.", "With 4f held in the core, any softening from those electrons' order or their response to a strain is left out. In our tests on 19 such crystals of trivalent lanthanides, eight of them elements, the bulk modulus was typically 4% from the measured one.", "The values leave out spin–orbit coupling.", "The remaining notes are on the crystal's structure and ground state.", "Tb is calculated as trivalent, with its 4f electrons held in the core, so their moment and levels are left out. Its PAW file is pslibrary's, regenerated with an added f projector that was set by agreement with VASP.", "The gap in r²SCAN is typically 20 to 30% too narrow, by our tests.", "The ground state's values with spin–orbit coupling are our DFT code's without it, plus the changes that VASP finds in r²SCAN, since our DFT code can't add it with our PAW files that hold 4f electrons in the core."], "structure": {"cell": {"a": 11.539, "b": 7.754, "c": 7.263}, "sites": [["Tb", "8d", 0.1783, 0.0024, 0.0235], ["Hf", "4c", 0.4944, 0.25, 0.0748], ["S", "4c", 0.207, 0.25, 0.312], ["S", "4c", 0.3186, 0.25, 0.8339], ["S", "4c", 0.4963, 0.25, 0.4466], ["S", "8d", 0.0925, 0.0357, 0.6609]], "relaxed_in": "r²SCAN", "starting_structure": "a calculated one from the Materials Project"}, "values": {"bulk_modulus_GPa": 93.1, "shear_modulus_GPa": 50.5, "young_modulus_GPa": 128, "poisson_ratio": 0.27, "elastically_stable": true, "elastic_constants_GPa": {"C11": 135, "C12": 71.0, "C13": 55.2, "C22": 178, "C23": 62.8, "C33": 154, "C44": 56.6, "C55": 51.9, "C66": 53.1}, "density_g_per_cm3": 6.71, "hydrostatic_bulk_modulus_GPa": 92.2, "bulk_modulus_bounds_GPa": [92.2, 93.9], "shear_modulus_bounds_GPa": [50.0, 50.9], "universal_anisotropy_index": 0.1, "bulk_over_shear_modulus": 1.84, "young_moduli_along_x_y_z_GPa": [99.8, 132, 124], "linear_compressibilities_along_x_y_z_per_TPa": [4.54, 2.44, 3.86], "longitudinal_sound_speed_km_per_s": 4.89, "transverse_sound_speed_km_per_s": 2.74, "mean_sound_speed_km_per_s": 3.05, "debye_temperature_K": 333, "minimum_lattice_thermal_conductivity_W_per_m_K": 0.78}, "ground_state": {"method": "r²SCAN", "program": "our DFT code", "energy_above_hull_meV_per_atom": 0, "magnetic_order_without_4f_moments": "none"}, "run_times": {"this_property": ["Our DFT code, r²SCAN relaxation in a fixed cell for the elastic constants, 7 runs (32 atoms, 36 k-points): from 31 s (3 steps) to 99 s (5 steps) on 16 vCPUs, summing to 6.6 min."]}}